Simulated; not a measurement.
{"formula": "Au8ZnAl2", "space_group": "C2/m", "property": "electric field gradients and quadrupole couplings", "method": {"name": "r²SCAN", "program": "dft", "known_error": "These runs use's own PAW data, which differ from the ground state's."}, "notes": ["The gradients are for atoms at rest. Vzz is the tensor's principal value of largest size. A coupling is the size of eQVzz/h, for the isotope's tabulated quadrupole moment Q (Stone, IAEA, INDC(NDS)-0833, 2021). A site's number counts its element's sites in the structure's order.", "Spin–orbit coupling is left out, which can move the gradients at and beside Au. In our tests it moved some heavy elements' by next to nothing, and Bi's in Bi₂Se₃ by over half."], "caution": "Some of these results are doubtful; see the notes after them.", "structure": {"cell": {"a": 17.395, "b": 3.352, "c": 6.935, "beta": 109.09}, "sites": [["Au", "4i", 0.0842, 0, 0.4343], ["Au", "4i", 0.1747, 0, 0.9905], ["Au", "4i", 0.3019, 0, 0.6684], ["Au", "4i", 0.4549, 0, 0.237], ["Zn", "2a", 0, 0, 0], ["Al", "4i", 0.3141, 0, 0.3018]], "relaxed_in": "r²SCAN", "starting_structure": "a calculated one from the Alexandria database"}, "values": {"sites": {"Au1": {"Vzz_1e21_V_per_m2": 10.4, "asymmetry": 0.2, "Vzz_axis": "at 66° to its shortest bond (to Al)", "isotope": "197Au", "quadrupole_coupling_size_MHz": 138, "highest_NQR_line_MHz": 69.5}, "Au2": {"Vzz_1e21_V_per_m2": 11.3, "asymmetry": 0.99, "isotope": "197Au", "quadrupole_coupling_size_MHz": 150, "highest_NQR_line_MHz": 86.3}, "Au3": {"Vzz_1e21_V_per_m2": 9.32, "asymmetry": 0.7, "Vzz_axis": "at 80° to its shortest bond (to Al)", "isotope": "197Au", "quadrupole_coupling_size_MHz": 123, "highest_NQR_line_MHz": 66.4}, "Au4": {"Vzz_1e21_V_per_m2": 11.6, "asymmetry": 0.63, "Vzz_axis": "at 54° to its shortest bond (to Al)", "isotope": "197Au", "quadrupole_coupling_size_MHz": 154, "highest_NQR_line_MHz": 81.9}, "Zn": {"Vzz_1e21_V_per_m2": -6.35, "asymmetry": 0.91, "isotope": "67Zn", "quadrupole_coupling_size_MHz": 18.7, "highest_NQR_line_MHz": 5.03}, "Al": {"Vzz_1e21_V_per_m2": 1.54, "asymmetry": 0.16, "isotope": "27Al", "quadrupole_coupling_size_MHz": 5.47, "highest_NQR_line_MHz": 1.63}}}, "ground_state": {"method": "r²SCAN", "program": "dft", "energy_above_hull_meV_per_atom": 42, "magnetic_order": "none"}, "notes_on_the_results": {"notes": ["At Au1, a coarser mesh of k-points changes the gradient by 5%.", "At Au3, a coarser mesh of k-points changes the gradient by 6%.", "By Löwdin's projections in the DFT code, Au1's d orbitals hold 9.71 electrons, and dxy + dx²−y² − (dxz + dyz)/2 − dz² is −0.04, with z along the axis of Vzz; Au2's d orbitals hold 9.69 electrons, and dxy + dx²−y² − (dxz + dyz)/2 − dz² is −0.04, with z along the axis of Vzz; Au4's d orbitals hold 9.74 electrons, and dxy + dx²−y² − (dxz + dyz)/2 − dz² is −0.02, with z along the axis of Vzz. These counts move charge from anions to cations, so they compare only between sites with like neighbours, and to about 0.03 electron. A positive imbalance makes Vzz more positive, but uneven p orbitals, which aren't counted, often outweigh it.", "The gradient at Au1, Au2, Au3 and Au4 is less sure than the known error says. Those of linear gold(I) were 11 to 38% too small, and those of square-planar gold(III) up to 1.9 mm/s off, most of all where the measured one is near zero.", "At Zn and Al, a coarser mesh of k-points may change the gradient by up to a quarter, or by 0.04 × 10²¹ V/m² where it is small.", "Where the asymmetry is near 1, Vzz's sign and axis say little.", "The remaining notes are on the crystal's structure and ground state.", "Started from a learned potential's guess instead, DFT relaxes the crystal into another form, with space group C2/m and 16.81 Å³ per atom, which is 24 meV per atom lower.", "Another structure of this formula, one from Alexandria in space group P-1, lies 33 meV per atom below the crystal."]}, "run_times": {"this_property": ["r²SCAN single point with electric field gradients (11 atoms, 1,080 k-points): 60 s on 16 vCPUs (Intel Xeon).", "r²SCAN single point with electric field gradients on a coarser k-mesh as a check (11 atoms, 525 k-points): 94 s on 4 vCPUs (Intel Xeon).", "r²SCAN single point (11 atoms, 480 k-points): 35 s on 16 vCPUs (Intel Xeon).", "Together these used 32 vCPU-minutes."]}}